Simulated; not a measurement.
{"formula": "LiV4O10", "space_group": "P1", "property": "orbital make-up of the electronic states", "method": {"name": "r²SCAN+U (U = 1 eV on V), with Löwdin's projections of the states", "program": "our DFT code", "known_error": "In our tests on eleven compounds of Cr to Ni, VASP's U, which acts on other orbitals than our DFT code's, gave the d states 1 to 9 points more of the valence edge, in one made the lowest empty state another band's, and moved the d states' centre up by up to 0.4 eV and the anion's p down by up to 0.6 in the five where those were compared, while another choice of orbitals often changes a share by 10 to 60% of itself."}, "notes": ["Our DFT code projects the states on free atoms' orbitals, made orthogonal by Löwdin's method, and our own script averages over energy, so counts and shares are approximate.", "A shell's centre is the mean energy of the middle 80% of its filled states, over all its element's atoms, and its marks are the means around their 10% and 90% points. Its count includes its share of the bonds, so a formally empty shell has one too.", "What a shell has below the lowest energy that is counted, as in the 2s bands of N, O and F, is left out, so its count can be short.", "Energies are from the valence-band top, and states are counted down to −12 eV. A shell may have gaps between its marks, so its centre is a mean and needn't be a level. Weight in a distant band can pull a mark far out, and the centre too.", "The U lowers the filled states of the shell that it acts on and raises the empty ones, so these figures depend on its size.", "The shares of the highest filled and the lowest empty state are means over any states that are degenerate with them. Those within 0.3 eV can differ, since a flatter band nearby can outweigh that state.", "The rest of the states lies in shells that aren't named, such as most elements' outer s, or in no orbital, as between the atoms. Most metals' empty p shells aren't projected on, so their neighbours' counts and shares take in part of that weight.", "The remaining notes are on the crystal's structure and ground state.", "r²SCAN+U can choose the wrong magnetic order, or give one to a crystal that really has none.", "A U can give moments to a compound with one d electron that really has none, as it does the metal SrVO₃, and VO₂, whose ions really pair."], "caution": "The crystal's structure or ground state is in some doubt; see the notes after the results.", "values": {"filled_shells": {"V 3d": {"electrons_per_atom": 2.9, "centre_eV": -4.55, "lower_mark_eV": -6.0, "upper_mark_eV": -1.9}, "O 2p": {"electrons_per_atom": 4.7, "centre_eV": -3.87, "lower_mark_eV": -5.7, "upper_mark_eV": -2.2}}, "shares_within_0.3_eV_of_the_valence_band_top_percent": {"V 3d": 81, "O 2p": 17, "the rest": 2}, "shares_within_0.3_eV_of_the_conduction_band_bottom_percent": {"V 3d": 82, "O 2p": 16, "the rest": 2}, "shares_of_the_highest_filled_state_percent": {"V 3d": 81, "O 2p": 18, "the rest": 2}, "shares_of_the_lowest_empty_state_percent": {"V 3d": 84, "O 2p": 13, "the rest": 3}}, "structure": {"cell": {"a": 5.608, "b": 6.65, "c": 7.168, "alpha": 78.68, "beta": 54.94, "gamma": 73.75}, "sites": [["Li", "1a", 0, 0, 0], ["V", "1a", 0.3613, 0.2449, 0.4671], ["V", "1a", 0.5949, 0.6916, 0.584], ["V", "1a", 0.717, 0.1366, 0.682], ["V", "1a", 1.2488, 0.7918, 0.3688], ["O", "1a", 0.254, 0.5166, 0.4247], ["O", "1a", 0.245, 0.7586, 0.7783], ["O", "1a", 0.3274, 0.1839, 0.7245], ["O", "1a", 0.6096, 0.7613, 0.3252], ["O", "1a", 0.7148, 0.1753, 0.2849], ["O", "1a", 0.711, 0.4306, 0.6027], ["O", "1a", 0.8172, 0.8434, 0.5878], ["O", "1a", 0.6883, 0.1089, 0.9194], ["O", "1a", 1.1552, 0.0853, 0.458], ["O", "1a", 1.2808, 0.8384, 0.1311]], "relaxed_in": "r²SCAN+U (U = 1 eV on V)", "starting_structure": "a calculated one from the Materials Project"}, "ground_state": {"method": "r²SCAN+U", "program": "our DFT code", "energy_above_hull_meV_per_atom": 50, "magnetic_order": "antiferromagnetic", "kind_of_order_is_decided_in_this_method": false}, "notes_on_the_results": {"notes": ["The remaining notes are on the crystal's structure and ground state.", "The crystal's relaxation moved far from the starting structure.", "The magnetic order is undecided, since the lowest states are too close to rank with confidence.", "The gap depends on the order: in r²SCAN+U and on the same k-points, another state, with a net moment of 1.0 μB per formula unit, has a gap that is 0.11 eV narrower.", "The electrons with a U may settle in several states, and this is the lowest that a search found in this cell."]}, "run_times": {"this_property": ["Our DFT code, r²SCAN+U single point with density of states (30 atoms, 75 k-points, 540-point k-mesh for the density of states, spin-polarised): 6.8 min on 16 vCPUs (Intel Xeon)."]}}